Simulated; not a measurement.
{"property": "core-level binding energies and their shifts (XPS)", "surface": "bare C54-TiSi₂(001)", "species": "SiH2I2 (diiodosilane), after a reaction on the surface. It is split into SiH2 (bonded to the surface's Si and Ti) and 2 × I (bonded to the surface's Ti). Within the adsorbate 2 I–Si bonds opened. Within the slab 1 Si–Si bond opened.", "structure_from": "r²SCAN+rVV10 in our DFT code relaxed it, after a search with a learned potential. That search was for the whole adsorbate and met this product on the way, so other products may lie lower, and the barrier to it wasn't calculated. In that functional it lies at -3.90 eV from the clean slab and the free adsorbate.", "series": ["Core levels of the products of the adsorption of the disubstituted silanes, SiH2X2, on bare C54-TiSi₂(001), changing the group X", "Core levels of the products of the adsorption of SiH2I2 on bare silicides and aluminides, changing the compound"], "slab": "The slab was cut from the bulk crystal, with 4 atomic layers. The lowest 2 are held at the bulk's places. Here its cell has 32 Ti, 65 Si, 2 H and 2 I in all, on 1.57 nm², which makes 0.64 of the added species per nm². This four-layer slab takes a slight (2×1) distortion, which is calculated and not a measured one. The clean face is metastable, as a rearranged form of a slab of 96 atoms lies about 1.1 eV lower in r²SCAN+rVV10.", "definition": "A binding energy is the energy that takes one electron out of that atom's core shell, with the other electrons relaxed and the nuclei held, as in the main line of an X-ray photoelectron spectrum (XPS). It counts from the Fermi level. For a shift from a gas, the clean face's work function is added. A shift is this line less the other, so that a positive one is a higher binding energy. Its initial-state part is the change in the depth of the shell's Kohn–Sham level without a hole, and its final-state part is the rest, which is negative where the hole is better screened. Satellites, multiplets and vibrations are left out.", "method": "Plane-wave PAW DFT in VASP 6.6.1, in r²SCAN, RPBE and PBEsol, all on that one structure, with a cutoff of 450 eV, real-space projectors, Gaussian smearing of 0.15 eV, a Γ-centred 3×3 mesh, and the Coulomb kernel cut off across the vacuum. The PAW files are Ti_sv, Si_GW, H and I. Each energy is the difference of two self-consistent total energies, with and without the hole (ΔSCF). The hole is spherical and has no spin, and the rest of the core is frozen. The runs have no spin. The electron goes to the Fermi level. Our own classical correction, for a charge and its mirror image with the calculated dipole, takes out the repulsion of the hole's periodic images. Charges are Bader's, from critic2, and count the hole's own. They're only a rough guide to a shift, since a hole makes its atom's basin swell, and the border between two atoms of one element moves easily. So a species' gain of Bader electrons overstates what the hole draws from the slab, most of all where its atom is bonded to the surface. A bond here is a distance within about 0.4 Å of the sum of two covalent radii. For H that is 0.3 Å, so a line's fragment may be named without an H that bridges to the surface.", "scale": "The calculation gives only differences, so each functional is made to match one measured line of each element, which no shift depends on: Si 2p3/2 at 107.1 eV in SiH4 gas (our estimate from the 107.3 eV that Ozaki et al., 2016 give for Si 2p, which we take for the doublet's centre); I 3d5/2 at 627.56 eV in HI gas (as given by Beach, 1985); Ti 2p3/2 at 453.8 eV from the Fermi level in titanium (as given by the X-Ray Data Booklet).", "known_errors": "Our lab check was on faces of metals, clean and with atoms or small molecules. r²SCAN missed 19 measured shifts of the substrate's own top atoms by 0.07 eV on average, or 20% of their mean size (RPBE by 0.06 eV and PBEsol by 0.06 eV), and by 0.1 at most, and had the right sign in 15 of the 15 of 0.2 eV or more. It missed 34 binding energies by 0.20 eV on average, or 0.05% (RPBE by 0.26 eV and PBEsol by 0.27 eV), and by 0.7 at most. In a change of those from one species or surface to another it missed by 0.29 eV, or 23% of the changes' mean size. That met our own marks. It had no case like this one, with such a species on this sort of substrate, so these values' errors may be larger. The scale of Ti is set in a metallic crystal, and carries over to other materials less well. On such scales r²SCAN's binding energies of gases were off from measurements by -0.1 to +0.1 eV for Sn, -1.2 to -0.3 eV for Ti, -1.1 to -0.3 eV for Cr, +0.3 to +0.4 eV for Fe and +0.2 to +0.9 eV for Co (at most 0.3%), and no other element was tested. A distance between such a line and another element's has that error too, and shifts between like compounds should be surer. On the molecules by which we chose the PAW files, r²SCAN's shifts differed on average from those of all-electron PySCF, whose whole core relaxes, by 0.18 eV for Si (7%; 6 molecules; 0.11 eV in the final-state part alone), 0.05 eV for I (1%; 3 molecules; 0.32 eV in the final-state part alone) and 0.09 eV for Ti (3%; 3 molecules; 0.10 eV in the final-state part alone). In tests on Al, Cu or Ru, a line moved by 0.02 eV on average and 0.07 at most with the holes twice as far apart, at the same coverage (6 holes, in PBEsol); by 0.01 eV on average and 0.02 at most with a finer k-mesh (6 holes, in PBEsol); by 0.04 eV on average and 0.14 at most with a cutoff of 600 eV and exact projectors (6 holes, in r²SCAN). At the top of a tall species the holes' distance moved one by 0.11 eV. No thicker slab of a metal was tested. No shift of a surface species from a free molecule was checked against measurements, and such a one also has the error of the face's vacuum level. The lines are for this coverage, and include the field of the species in the other cells. In three PBEsol tests outside metals, a quarter of the coverage moved a line by 0.14 to 0.37 eV, or 14 to 27% of the species' change to the vacuum level. A line also depends on its structure: bonds 0.02 Å shorter moved one molecule's Hf 4f by 0.22 eV.", "substrate": {"about": "Its own lines are of a hole in a supercell of 108 atoms of the bulk crystal, at the slab's calculated lattice. The scales' crystals have lattices of their own, so even a pure metal's line can differ a little from the one that sets its scale.", "binding_energy_eV": {"Ti 2p3/2": {"r²SCAN": 453.35, "RPBE": 453.39, "PBEsol": 453.36}, "Si 2p3/2": {"r²SCAN": 98.97, "RPBE": 99.08, "PBEsol": 99.16}}, "clean_face's_work_function_eV": {"r²SCAN": 3.76, "RPBE": 3.66, "PBEsol": 3.84}, "work_function_with_the_species_in_r²SCAN_eV": 4.49}, "lines": [{"line": "Si 2p3/2", "atom": "Si1", "which_is": "Si in SiH2, bonded to 2 H, and to 2 Si and Ti of the surface", "atoms_like_it_with_itself": 1, "bond_lengths_ang": {"H": [1.49, 1.63], "surface Si": [2.31, 2.31], "surface Ti": [2.66]}, "height_over_the_clean_face's_outermost_heavy_atom_ang": 1.8, "binding_energy_eV": {"r²SCAN": 99.4, "RPBE": 99.45, "PBEsol": 99.52}, "shifts": [{"from": "the substrate's own line", "eV": {"r²SCAN": 0.43, "RPBE": 0.37, "PBEsol": 0.36}, "initial-state_part_in_r²SCAN_eV": 0.22, "final-state_part_in_r²SCAN_eV": 0.21}, {"from": "free SiH2I2's Si bonded to 2 H and 2 I", "eV": {"r²SCAN": -4.86, "RPBE": -4.73, "PBEsol": -4.61}, "initial-state_part_in_r²SCAN_eV": -1.97, "final-state_part_in_r²SCAN_eV": -2.89}], "in_r²SCAN": {"bader_charge_without_and_with_the_hole_e": [0.8, -0.36], "species'_gain_of_bader_electrons_with_the_hole": 1.56, "correction_for_the_hole's_images_already_included_eV": 0.0}}, {"line": "I 3d5/2", "atom": "I2", "which_is": "I, bonded to Ti of the surface", "atoms_like_it_with_itself": 2, "bond_lengths_ang": {"surface Ti": [2.65]}, "height_over_the_clean_face's_outermost_heavy_atom_ang": 2.7, "binding_energy_eV": {"r²SCAN": 618.95, "RPBE": 619.03, "PBEsol": 619.04}, "shifts": [{"from": "free SiH2I2's I bonded to Si", "eV": {"r²SCAN": -3.93, "RPBE": -3.9, "PBEsol": -3.76}, "initial-state_part_in_r²SCAN_eV": -1.37, "final-state_part_in_r²SCAN_eV": -2.56}], "in_r²SCAN": {"bader_charge_without_and_with_the_hole_e": [-0.54, 0.01], "species'_gain_of_bader_electrons_with_the_hole": 0.56, "correction_for_the_hole's_images_already_included_eV": -0.02}}, {"line": "Ti 2p3/2", "atom": "Ti3", "which_is": "surface Ti bonded to H and 8 Si, and to Si of the species", "atoms_like_it_with_itself": 1, "bond_lengths_ang": {"H": [1.94], "Si": "2.57 to 2.88", "species Si": [2.66]}, "height_over_the_clean_face's_outermost_heavy_atom_ang": 0.0, "binding_energy_eV": {"r²SCAN": 453.86, "RPBE": 453.85, "PBEsol": 453.82}, "shifts": [{"from": "the substrate's own line", "eV": {"r²SCAN": 0.51, "RPBE": 0.46, "PBEsol": 0.46}, "initial-state_part_in_r²SCAN_eV": 0.82, "final-state_part_in_r²SCAN_eV": -0.31}], "in_r²SCAN": {"bader_charge_without_and_with_the_hole_e": [1.29, 0.88], "correction_for_the_hole's_images_already_included_eV": 0.0}}, {"line": "Si 2p3/2", "atom": "Si4", "which_is": "surface Si bonded to 2 Si and 4 Ti, and to Si of the species", "atoms_like_it_with_itself": 2, "bond_lengths_ang": {"Si": [2.59, 2.62], "Ti": [2.62, 2.68, 2.76, 2.87], "species Si": [2.31]}, "height_over_the_clean_face's_outermost_heavy_atom_ang": 0.1, "binding_energy_eV": {"r²SCAN": 99.16, "RPBE": 99.24, "PBEsol": 99.33}, "shifts": [{"from": "the substrate's own line", "eV": {"r²SCAN": 0.19, "RPBE": 0.16, "PBEsol": 0.18}, "initial-state_part_in_r²SCAN_eV": 0.22, "final-state_part_in_r²SCAN_eV": -0.03}], "in_r²SCAN": {"bader_charge_without_and_with_the_hole_e": [-0.38, -1.22], "correction_for_the_hole's_images_already_included_eV": 0.0}}, {"line": "Ti 2p3/2", "atom": "Ti5", "which_is": "surface Ti bonded to 8 Si, and to I of the species", "atoms_like_it_with_itself": 2, "bond_lengths_ang": {"Si": "2.62 to 2.89", "species I": [2.66]}, "height_over_the_clean_face's_outermost_heavy_atom_ang": 0.1, "binding_energy_eV": {"r²SCAN": 454.07, "RPBE": 454.04, "PBEsol": 454.01}, "shifts": [{"from": "the substrate's own line", "eV": {"r²SCAN": 0.72, "RPBE": 0.65, "PBEsol": 0.65}, "initial-state_part_in_r²SCAN_eV": 1.01, "final-state_part_in_r²SCAN_eV": -0.29}], "in_r²SCAN": {"bader_charge_without_and_with_the_hole_e": [1.32, 0.91], "range_of_the_like_atoms'_initial-state_shifts_from_this_one_eV": [0.0, 0.14], "correction_for_the_hole's_images_already_included_eV": 0.0}}], "agreement_of_the_functionals": {"shifts_whose_sign_they_agree_on": 6, "shifts_whose_sign_they_disagree_on": 0, "their_mean_span": "0.11 eV, or 6% of the shifts' mean size"}, "clean_face's_top_atoms'_binding_energies_in_r²SCAN_eV": ["Si bonded to 2 Si and 4 Ti, 0.1 Å deep: 99.04", "Ti bonded to 8 Si, 0.1 Å deep: 453.74", "Ti bonded to 10 Si, 2.2 Å deep: 453.35", "Ti bonded to 10 Si, 2.1 Å deep: 453.68", "Si bonded to 2 Si and 5 Ti, 2.2 Å deep: 99.11"], "structure": {"about": "In Å, with z along the outward normal. The atoms with lines are numbered, and the rest of the species and the slab's nearest atoms follow.", "cell_ang": [[12.547, 0.0, 0.0], [-1.763, 12.492, 0.0], [0.0, 0.0, 20.0]], "atoms": ["Si1 0.00 0.00 0.00", "I2 -6.26 2.27 0.92", "Ti3 1.85 0.66 -1.79", "Si4 -0.02 -1.52 -1.74", "Ti5 -1.75 3.78 -1.75", "H 1.54 0.53 0.12", "H -0.26 -0.13 1.46", "I -1.77 3.67 0.91", "Si -0.92 1.21 -1.74", "Si 2.30 -0.69 -3.93", "Si 0.45 -2.71 -4.00", "Si 1.36 1.95 -3.99", "Ti -0.42 -0.13 -3.92", "Si -1.28 2.48 -3.97", "Si -1.79 -3.44 -1.86", "Si -2.23 5.10 -3.98", "Si 0.93 3.12 -1.92", "Ti -6.28 2.25 -1.74", "Ti 0.89 -4.04 -1.88", "Si -2.61 6.34 -1.89", "Ti -2.71 -0.90 -1.87", "Si 2.69 -2.09 -1.82", "Si 4.53 -0.09 -1.90", "Si -3.47 1.57 -1.92", "Si -0.04 6.01 -1.94", "Si 3.51 2.97 -1.90", "Si -4.55 4.46 -1.93", "Ti 4.06 1.45 -3.91", "Si -2.18 -2.22 -3.99", "Ti -4.00 3.01 -3.94", "Ti 0.49 4.57 -3.97"]}, "run_times": ["the ground state of a slab in VASP, in PBEsol and then RPBE and then r²SCAN (101 atoms): 2,554 s on 16 vCPUs (AMD EPYC).", "a core hole of a slab in VASP, in PBEsol and then RPBE and then r²SCAN, 5 runs (101 atoms): 2,616 to 4,590 s each on 16 vCPUs (AMD EPYC, Intel Xeon)."]}